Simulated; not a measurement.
{"formula": "BaNi2Al", "space_group": "Pmmn", "property": "electric field gradients and quadrupole couplings", "method": {"name": "r²SCAN", "program": "our DFT code", "known_error": "In our tests on 74 crystals, 83 quadrupole couplings of various elements lay typically 10% from the measured ones, and within 25% four times in five, though small ones can be far off."}, "notes": ["The gradients are for atoms at rest. Vzz is the tensor's principal value of largest size. A coupling is the size of eQVzz/h, for the isotope's tabulated quadrupole moment Q (Stone, IAEA, INDC(NDS)-0833, 2021).", "The gradient at Ni is less sure than the known error says. In our repeats of gradients over 0.3 × 10²¹ V/m² that passed our other checks, our DFT code's and VASP's sizes differed by over a quarter at 17 of 48 sites of Ni and 12 of 44 of Ir, against 4% of all others."], "caution": "Some of these results are doubtful; see the notes after them.", "values": {"sites": {"Ba": {"Vzz_1e21_V_per_m2": -15.8, "asymmetry": 0.3, "isotope": "137Ba", "quadrupole_coupling_size_MHz": 90.2, "highest_NQR_line_MHz": 45.8}, "Ni": {"Vzz_1e21_V_per_m2": 4.49, "asymmetry": 0.51, "isotope": "61Ni", "quadrupole_coupling_size_MHz": 17.6, "highest_NQR_line_MHz": 9.16}, "Al": {"Vzz_1e21_V_per_m2": 3.79, "asymmetry": 0.16, "Vzz_axis": "along c", "isotope": "27Al", "quadrupole_coupling_size_MHz": 13.4, "highest_NQR_line_MHz": 4.01}}}, "structure": {"origin_choice": 2, "cell": {"a": 4.172, "b": 6.79, "c": 6.01}, "sites": [["Ba", "2a", 0.25, 0.25, 0.1239], ["Ni", "4e", 0.25, 0.0683, 0.5885], ["Al", "2b", 0.25, 0.75, 0.4008]], "relaxed_in": "r²SCAN", "starting_structure": "a guess, made by putting other elements into a known structure and scaling its cell"}, "ground_state": {"method": "r²SCAN", "program": "our DFT code", "energy_above_hull_meV_per_atom": 106, "magnetic_order": "none"}, "notes_on_the_results": {"notes": ["By Löwdin's projections, Al's p orbital along the axis of Vzz holds 0.76 electrons, and the two across it 0.88 each on average. These counts move charge from anions to cations, so they compare only between sites with like neighbours, and to about 0.03 electron. In our tests an imbalance of under 0.2 electron followed the gradient poorly.", "At Ba and Ni, a coarser mesh of k-points may change the gradient by up to a quarter, or by 0.04 × 10²¹ V/m² where it is small."]}, "run_times": {"this_property": ["Our DFT code, r²SCAN single point with electric field gradients, 2 runs (8 atoms): 13 s (1,078 k-points) and 24 s (2,340 k-points) on 16 vCPUs (AMD EPYC).", "Our DFT code, r²SCAN single point (8 atoms, 480 k-points): 39 s on 4 vCPUs (AMD EPYC).", "Together these used 12 vCPU-minutes."]}}